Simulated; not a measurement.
{"formula": "LiLa(CN2)2", "space_group": "P2_1/m", "property": "electronic permittivity and Born charges", "method": {"name": "HSE06 perturbation theory, with the ions held, on the structure from r²SCAN", "program": "dft", "known_error": "In our tests of HSE06 on 19 crystals without moments, the electronic permittivity was typically 2% from the measured one, and at worst 35% too low."}, "notes": ["The indices and the reflectance, at normal incidence, hold well below the gap and above the vibrations, and the polarisability is by Clausius and Mossotti's relation. A single permittivity is a mean over directions, and the single index and the reflectance follow from the mean electronic permittivity. The principal indices are listed lowest first, and the birefringence is their spread.", "Tensors have x along a and y in the plane of a and b, and a Born tensor is that of the atom at its site's listed position, with a row for each direction of the field. An element's sites are numbered in the structure's order.", "The structure's stability wasn't tested in HSE06.", "The remaining notes are on the crystal's structure and ground state.", "The gap in r²SCAN is typically 20 to 30% too narrow, by our tests."], "caution": "Some of these results are doubtful; see the notes after them.", "values": {"electronic_permittivity": 3.83, "refractive_index": 1.96, "principal_refractive_indices": [1.771, 1.939, 2.144], "birefringence": 0.373, "reflectance_below_the_gap": 0.105, "electronic_polarisability_Å3_per_formula_unit": 11.9, "electronic_permittivity_tensor": [[4.05, 0, 0.4], [0, 3.14, 0], [0.4, 0, 4.31]], "born_charges_e": [{"site": "Li", "mean": 0.98, "tensor": [[1.02, 0, 0.16], [0, 0.99, 0], [0, 0, 0.92]]}, {"site": "La", "mean": 4.44, "tensor": [[4.18, 0, -0.07], [0, 4.29, 0], [0.28, 0, 4.86]]}, {"site": "C1", "mean": 1.32, "tensor": [[0.03, 0, 0.28], [0, -0.02, 0], [-0.46, 0, 3.95]]}, {"site": "C2", "mean": 1.8, "tensor": [[4.57, 0, 1.9], [0, -0.13, 0], [1.99, 0, 0.98]]}, {"site": "N1", "mean": -2.32, "tensor": [[-3.9, 0, -1.29], [0, -1.44, 0], [-1.29, 0, -1.64]]}, {"site": "N2", "mean": -2.41, "tensor": [[-3.78, 0, -0.55], [0, -1.22, 0], [-0.99, 0, -2.24]]}, {"site": "N3", "mean": -2.07, "tensor": [[-1.14, 0, -0.25], [0, -1.51, 0], [0.04, 0, -3.55]]}, {"site": "N4", "mean": -1.74, "tensor": [[-0.99, 0, -0.18], [0, -0.95, 0], [0.43, 0, -3.28]]}]}, "structure": {"cell": {"a": 5.428, "b": 3.783, "c": 10.151, "beta": 101.09}, "sites": [["Li", "2e", 0.0952, 0.25, 0.3549], ["La", "2e", 0.5189, 0.25, 0.8062], ["C", "2e", 0.7201, 0.25, 0.4727], ["C", "2e", 0.9253, 0.25, 0.11], ["N", "2e", 0.1494, 0.25, 0.1597], ["N", "2e", 0.6982, 0.25, 0.066], ["N", "2e", 0.7061, 0.25, 0.3493], ["N", "2e", 0.7461, 0.25, 0.5945]], "relaxed_in": "r²SCAN", "starting_structure": "a calculated one from the Materials Project"}, "ground_state": {"method": "r²SCAN", "program": "dft", "energy_above_hull_meV_per_atom": 0, "magnetic_order": "none"}, "notes_on_the_results": {"notes": ["Those differ slightly, which adds to the error of any difference between the runs, and can by itself fail a check.", "The field's k-mesh was a little too coarse. So HSE06's response is corrected by two thirds of the change that r²SCAN shows from that mesh to a converged one, since HSE06's electronic permittivity changed by about that share in our tests. Uncorrected, the mean electronic permittivity is 3.79."]}, "run_times": {"this_property": ["HSE06 single point (16 atoms, 12 k-points): 7 s on 16 vCPUs (AMD EPYC).", "HSE06 DFPT permittivity and Born charges with their ground state (16 atoms, 12 k-points): 3.3 min on 16 vCPUs (AMD EPYC).", "r²SCAN DFPT permittivity and Born charges with their ground state (16 atoms, 12 k-points): 45 s on 4 vCPUs (AMD EPYC).", "r²SCAN DFPT permittivity and Born charges with their ground state (16 atoms, 48 k-points, further k-points of its own for the field's response): 40 s on 4 vCPUs (Intel Xeon 6975P-C).", "Together these used 61 vCPU-minutes."]}}